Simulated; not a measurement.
{"formula": "C2H7NaO4S2", "space_group": "Pna2_1", "property": "electric field gradients and quadrupole couplings", "method": {"name": "r²SCAN+rVV10", "program": "dft", "known_error": "In our tests on 74 crystals, 83 quadrupole couplings of various elements lay typically 10% from the measured ones, and within 25% four times in five, though small ones can be far off."}, "notes": ["The gradients are for atoms at rest. Vzz is the tensor's principal value of largest size. A coupling is the size of eQVzz/h, for the isotope's tabulated quadrupole moment Q (Stone, IAEA, INDC(NDS)-0833, 2021). A site's number counts its element's sites in the structure's order.", "Our tests had no ²H. Where water or a CH₃, NH₃ or NH₄ group turns, a measured coupling is an average, and can be far smaller.", "The remaining notes are on the crystal's structure and ground state.", "The gap in r²SCAN+rVV10 is typically 20 to 30% too narrow, by our tests."], "caution": "Some of these results are doubtful; see the notes after them.", "structure": {"cell": {"a": 23.352, "b": 4.898, "c": 6.035}, "sites": [["Na", "4a", 0.2353, 0.1773, 0], ["H", "4a", 0.0131, 0.9232, -0.007], ["H", "4a", 0.0791, 1.0012, 0.7186], ["H", "4a", 0.0845, 0.2277, 0.3367], ["H", "4a", 0.0804, 0.3285, 0.8399], ["H", "4a", 0.0948, 0.546, 0.4724], ["H", "4a", 0.1699, 0.7152, 0.8771], ["H", "4a", 0.1692, 0.7169, 0.1312], ["C", "4a", 0.0686, 0.2155, 0.6907], ["C", "4a", 0.0996, 0.3252, 0.4888], ["O", "4a", 0.164, 0.8344, 0.0035], ["O", "4a", 0.1825, 0.9664, 0.5026], ["O", "4a", 0.1958, 0.3957, 0.7019], ["O", "4a", 0.1983, 0.3933, 0.3015], ["S", "4a", 0.0088, 0.747, 0.1641], ["S", "4a", 0.1743, 0.261, 0.5]], "relaxed_in": "r²SCAN+rVV10", "starting_structure": "a measured one from the Crystallography Open Database"}, "values": {"sites": {"Na": {"Vzz_1e21_V_per_m2": 0.34, "asymmetry": 0.5, "Vzz_axis": "at 67° to its shortest bond (to O)", "isotope": "23Na", "quadrupole_coupling_size_MHz": 0.862, "highest_NQR_line_MHz": 0.449}, "H1": {"Vzz_1e21_V_per_m2": 2.05, "asymmetry": 0.16, "isotope": "2H", "quadrupole_coupling_size_MHz": 0.141, "highest_NQR_line_MHz": 0.112}, "H2": {"Vzz_1e21_V_per_m2": 2.73, "asymmetry": 0.05, "isotope": "2H", "quadrupole_coupling_size_MHz": 0.189, "highest_NQR_line_MHz": 0.144}, "H3": {"Vzz_1e21_V_per_m2": 2.69, "asymmetry": 0.04, "isotope": "2H", "quadrupole_coupling_size_MHz": 0.186, "highest_NQR_line_MHz": 0.141}, "H4": {"Vzz_1e21_V_per_m2": 2.72, "asymmetry": 0.03, "isotope": "2H", "quadrupole_coupling_size_MHz": 0.188, "highest_NQR_line_MHz": 0.143}, "H5": {"Vzz_1e21_V_per_m2": 2.71, "asymmetry": 0.03, "isotope": "2H", "quadrupole_coupling_size_MHz": 0.187, "highest_NQR_line_MHz": 0.142}, "H6": {"Vzz_1e21_V_per_m2": 3.96, "asymmetry": 0.11, "isotope": "2H", "quadrupole_coupling_size_MHz": 0.274, "highest_NQR_line_MHz": 0.212}, "H7": {"Vzz_1e21_V_per_m2": 3.99, "asymmetry": 0.1, "isotope": "2H", "quadrupole_coupling_size_MHz": 0.276, "highest_NQR_line_MHz": 0.214}, "C1": {"Vzz_1e21_V_per_m2": 2.57, "asymmetry": 0.49}, "C2": {"Vzz_1e21_V_per_m2": 1.69, "asymmetry": 0.54}, "O1": {"Vzz_1e21_V_per_m2": -14.2, "asymmetry": 0.85, "isotope": "17O", "quadrupole_coupling_size_MHz": 8.82, "highest_NQR_line_MHz": 2.39}, "O2": {"Vzz_1e21_V_per_m2": 12.1, "asymmetry": 0.14, "isotope": "17O", "quadrupole_coupling_size_MHz": 7.51, "highest_NQR_line_MHz": 2.24}, "O3": {"Vzz_1e21_V_per_m2": 12.6, "asymmetry": 0.16, "isotope": "17O", "quadrupole_coupling_size_MHz": 7.83, "highest_NQR_line_MHz": 2.34}, "O4": {"Vzz_1e21_V_per_m2": 12.6, "asymmetry": 0.16, "isotope": "17O", "quadrupole_coupling_size_MHz": 7.8, "highest_NQR_line_MHz": 2.33}, "S1": {"Vzz_1e21_V_per_m2": -23.3, "asymmetry": 0.69, "isotope": "33S", "quadrupole_coupling_size_MHz": 39.2, "highest_NQR_line_MHz": 21.1}, "S2": {"Vzz_1e21_V_per_m2": -2.59, "asymmetry": 0.43, "isotope": "33S", "quadrupole_coupling_size_MHz": 4.34, "highest_NQR_line_MHz": 2.24}}}, "ground_state": {"method": "r²SCAN+rVV10", "program": "dft", "energy_above_hull_meV_per_atom": 94, "magnetic_order": "none"}, "notes_on_the_results": {"notes": ["Where the asymmetry is near 1, Vzz's sign and axis say little."]}, "run_times": {"this_property": ["r²SCAN+rVV10 single point with electric field gradients (64 atoms, 60 k-points): 42 s on 16 vCPUs (AMD EPYC)."]}}